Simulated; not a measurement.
{"formula": "GaAlO3", "space_group": "Pna2_1", "property": "spontaneous polarisation and its reversal", "method": {"name": "r²SCAN, by the Berry phase along a path from a relaxed non-polar structure, at 0 K", "program": "The DFT code, with our own scripts for that structure, the path, the branch and the barrier", "known_error": "In our tests on 22 ferroelectric phases, the polarisation at 0 K was typically 28% from the one measured at finite temperature and usually too high, by half or more in all five with barriers under 5 meV per atom. At worst it was 6.6 times the measured one in SrBi₂Ta₂O₉ and 3.5 times in Sn₂P₂S₆, or 1.9 and 2.3 times other published values, which we took up only after seeing those misses. No measurement tests the barrier or the field."}, "notes": ["The polarisation by this route is the change from the reference, a non-polar structure halfway to the reversed crystal, on the one branch that the Berry phase follows over 8 points of a path from there to the crystal, which are interpolated and not relaxed. It is the charge that this route carries, and one that moves other atoms, or turns whole molecules, can give another size or the opposite sign.", "The reference was relaxed with its symmetry held, and is given with its own axes, origin and order of sites.", "The reference is the top of the path. Another route could be easier.", "The ideal field comes from the path's steepest slope of the energy against the polarisation, with the whole crystal turning over at once. Real crystals switch at far lower fields, by moving the walls between domains, if they don't break down first.", "Of six far references that were found, DFT was given only the two that a learned potential, PET-OMat, chose after relaxing each itself. No value here is the potential's.", "Beside a near reference, a far one is taken for the top of the polar well only where a firm path with a low barrier leads to it.", "The remaining notes are on the crystal's structure and ground state.", "The gap in r²SCAN is typically 20 to 30% too narrow, by our tests."], "caution": "Some of these results are doubtful; see the notes after them.", "values": {"spontaneous_polarisation_μC_per_cm2": null, "switching_barrier_upper_bound_meV_per_atom": 145, "polar_well_depth_upper_bound_meV_per_atom": 137, "ideal_switching_field_upper_bound_MV_per_cm": 157, "polarisation_by_this_route_μC_per_cm2": 32.0, "its_components_along_the_axes_μC_per_cm2": {"c": 32.0}, "quanta_between_branches_μC_per_cm2": {"c": 38.1}, "shifts_along_the_polarisation_Å": {"Ga1": 0.49, "Ga2": 0.18, "Al1": 0.07, "Al2": -0.09, "O1": -0.09, "O2": 0.14, "O3": 0.04, "O4": 0.14, "O5": -0.14, "O6": -0.1}, "reference_band_gap_eV": 3.71, "reference_energy_above_the_crystal_meV_per_atom": 145, "reference_structure": {"space_group": "Pnna", "cell": {"a": 4.796, "b": 9.322, "c": 8.726}, "sites": [["Ga", "8e", 0.0199, 0.1397, 0.0993], ["Al", "8e", 0.0166, 0.1125, 0.6592], ["O", "4c", 0.25, 0, 0.247], ["O", "4c", 0.25, 0, 0.5732], ["O", "4c", 0.25, 0, 0.9295], ["O", "4d", 0.7951, 0.25, 0.25], ["O", "8e", 0.148, 0.7377, 0.4198]]}}, "structure": {"cell": {"a": 4.94, "b": 8.513, "c": 9.063}, "sites": [["Ga", "4a", 0.1811, 0.1495, 0], ["Ga", "4a", 0.1848, 0.8421, 0.1862], ["Al", "4a", 0.1787, 0.4659, 0.2016], ["Al", "4a", 0.1888, 0.1576, 0.4093], ["O", "4a", 0.0175, 0.6793, 0.0592], ["O", "4a", 0.0301, 0.3359, 0.0597], ["O", "4a", 0.0372, 0.0126, 0.5605], ["O", "4a", 0.1491, 0.8308, 0.8223], ["O", "4a", 0.1511, 0.5073, 0.7909], ["O", "4a", 0.1685, 0.155, 0.7954]], "relaxed_in": "r²SCAN", "starting_structure": "a calculated one from the Materials Project"}, "ground_state": {"method": "r²SCAN", "program": "dft", "energy_above_hull_meV_per_atom": 30, "magnetic_order": "none"}, "notes_on_the_results": {"notes": ["The polarisation is given as this route's and not as the crystal's, since the route carries so little charge for its barrier that a field is unlikely to drive it.", "The shifts of the crystal's sites run from the reference to the crystal, and are measured from the mean of the O atoms. The largest shift in any direction is 0.86 Å, of O.", "The path has a gap at every point that was calculated.", "Another reference, in space group Pccn, lies 186 meV per atom above the crystal. Its unrelaxed path's barrier is 186 meV per atom. By that route the polarisation would be 82.3 μC/cm² along −c, since other atoms end in other places, and so more or less charge is carried across the crystal.", "Another reference, in space group P2/c, lies 137 meV per atom above the crystal, so the polar well is at most that deep. Its unrelaxed path's barrier is 323 meV per atom. It gives the same polarisation.", "The search went on to far references, which take a large shear, or a shift of over 1.2 Å for some atom or 0.56 Å as a root mean square. Their paths' values are printed only for comparison, since a real crystal may well not switch by so long a route.", "A far one, in space group P2/c, lies 244 meV per atom above the crystal. Its unrelaxed path's barrier is 286 meV per atom, and it carries 89.2 μC/cm².", "A far one, in space group P2/c, lies 103 meV per atom above the crystal. Its unrelaxed path's barrier is 516 meV per atom, and it carries 82.3 μC/cm²."]}, "run_times": {"this_property": ["r²SCAN relaxation, 8 runs (40 atoms, 24 k-points): from 8 s (2 steps) to 23 s (9 steps) on 16 vCPUs (AMD EPYC), summing to 2.1 min.", "r²SCAN single point, 5 runs (40 atoms): from 11 s (108 k-points) to 15 s (96 k-points) on 16 vCPUs (AMD EPYC), summing to 65 s.", "r²SCAN single point with band energies, 9 runs (40 atoms, 24 k-points): from 9 s (bands at 5 k-points) to 21 s (bands at 68 k-points) on 16 vCPUs (AMD EPYC), summing to 2.2 min.", "r²SCAN single point with band energies (40 atoms, 24 k-points, bands at 4 k-points): 31 s on 4 vCPUs (AMD EPYC).", "r²SCAN single point with Berry-phase polarisation, 27 runs (40 atoms): from 53 s (45 k-points) to 2.5 min (54 k-points) on 16 vCPUs (AMD EPYC), summing to 38 min.", "r²SCAN single point with Berry-phase polarisation, 16 runs (40 atoms): from 2.1 min (45 k-points) to 4.6 min (54 k-points) on 4 vCPUs (AMD EPYC), summing to 53 min.", "The learned potential PET-OMat, screening of polarisation-switching paths (40 atoms, 6 paths): 52 s on 4 vCPUs (Intel Xeon).", "Together these used 15 vCPU-hours."]}}